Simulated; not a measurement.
{"formula": "Ca3CeV4O12", "space_group": "Pm", "property": "band gap", "method": {"name": "HSE06, without phonons or spin–orbit coupling", "program": "dft", "known_error": "In our tests HSE06 left no gap in two magnets that are measured to have one of about 1 eV or more."}, "notes": ["The calculation keeps the crystal's symmetry, so it could miss a gap that needs orbitals or charges to order, or atoms to pair.", "The remaining notes are on the crystal's structure and ground state.", "r²SCAN+U can choose the wrong magnetic order, or give one to a crystal that really has none."], "caution": "The crystal's structure or ground state is in some doubt; see the notes after the results.", "values": {"band_gap_eV": 0.0, "sizes_of_the_largest_moments_within_atomic_spheres_μB": {"V": 1.01, "Ce": 0.91}}, "structure": {"cell": {"a": 5.319, "b": 7.703, "c": 5.395, "beta": 90.1}, "sites": [["Ca", "1a", 0, 0, 0], ["Ca", "1a", 0.491, 0, 0.504], ["Ca", "1b", 0.5026, 0.5, 0.5823], ["Ce", "1b", 0.99, 0.5, 0.0798], ["V", "2c", 0.4946, 0.2449, 0.0426], ["V", "2c", 0.9973, 0.2456, 0.5425], ["O", "1a", 0.5682, 0, 0.0623], ["O", "1a", 0.9222, 0, 0.5547], ["O", "1b", 0.069, 0.5, 0.5306], ["O", "1b", 0.4281, 0.5, 0.0239], ["O", "2c", 0.2112, 0.2161, 0.2452], ["O", "2c", 0.275, 0.213, 0.7491], ["O", "2c", 0.7156, 0.2897, 0.3343], ["O", "2c", 0.7775, 0.2832, 0.8354]], "relaxed_in": "r²SCAN+U (U = 1 eV on Ce and 1 eV on V)", "starting_structure": "a guess, made by putting other elements into another crystal's structure, and relaxing or resizing it with learned potentials"}, "ground_state": {"method": "r²SCAN+U", "program": "dft", "energy_above_hull_meV_per_atom": 0, "band_gap_eV": 0.0, "magnetic_order": "ferrimagnetic", "kind_of_order_is_decided_in_this_method": false}, "notes_on_the_results": {"notes": ["Neither spin has a gap at the Fermi level in HSE06.", "The remaining notes are on the crystal's structure and ground state.", "The magnetic order is undecided, since most of the net moment is that of Ce spins, alone or in chains or layers, on which the other spins' couplings largely cancel, and no order was obtained that differs only in that these alternate.", "Against the structure on which the magnetic orders were first compared, the lowest one's relaxation strains the crystal by up to 1.3% and shifts atoms by up to 0.09 Å.", "The crystal comes out as a metal with its U, which suits insulators: a U favours moments, and an order of charges or orbitals that would open a gap can be missed."]}, "run_times": {"this_property": ["HSE06 single point with band energies, 2 runs (20 atoms, 64 k-points, bands at 6 k-points, spin-polarised): 53 min to 1.9 h each on 16 vCPUs (Intel Xeon).", "PBEsol+U single point, 2 runs (20 atoms, 12 k-points, spin-polarised): 14 to 96 s each on 4 vCPUs (AMD EPYC).", "PBEsol+U search for the lowest filling of the orbitals (20 atoms, 12 k-points, spin-polarised, light settings): 2.3 min on 4 vCPUs (AMD EPYC).", "Together these used 46 vCPU-hours."]}}